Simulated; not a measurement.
{"property": "binding of a point defect to a dislocation", "host": "AlAs", "host_structure": "zinc-blende", "dislocation": "30° Shockley partial", "burgers_vector": "1/6⟨112⟩, 2.32 Å long", "line": "⟨110⟩", "glide_plane": "{111}", "core": "Al core", "form": "glide set, with its core atoms paired along the line", "defect": "Te in place of As", "series": ["Substitutes for As, and its vacancy, at the 30° Shockley partial (Al core) in AlAs, by defect", "Te in place of As at the dislocations of AlAs, by dislocation"], "definition": "The defect's energy in the perfect crystal less that at its best place found at the core, each over the same cell without it, so that a positive value means attraction. The defect is defined by the atoms added and removed, and may take any shape. The main value has the Fermi level at the middle of each method's own gap, and on each side the charge that HSE06 makes stable there, among those found. The cores' own bands keep their filling.", "cell": "A periodic cell of 576 atoms, 16.1 Å long along the line, has two straight dislocations of opposite sign, joined by a ribbon of intrinsic stacking fault. Each lies 19 Å from the nearest other, and the cell was strained to cancel its mean stress, except along the line. The two cores are chemically unlike, and can carry opposite charges, which shifts each one's electrostatic potential. One dislocation takes the defect.", "method": "Plane-wave PAW DFT in our DFT code, at 0 K, with no vibrations or spin–orbit coupling. Every run has a cutoff of 330 eV (the middle of its fade, and below the program's default for many elements), with our DFT code's larger frozen core for As, and Gaussian smearing of 0.01 eV. r²SCAN relaxed the structures, at its own lattice. The values in HSE06 and a dielectric-dependent r²SCAN hybrid (12.1% exact exchange, which is 1/ε∞ in r²SCAN) are single points on those. Each supercell's energy follows our DFT code's search for lower electronic states, magnetic ones included. The reference is a perfect supercell of 576 atoms with the same length along the line. Forces are under 0.02 eV/Å, at the k-point (¼, ¼, ¼). Charged cells have Kumagai and Oba's correction, with r²SCAN's static permittivity (a mean of 10.3), and the two cells are aligned by the potential at the atoms farthest from the cores. A charge counts only where our own test finds its carriers bound to the defect, and not spread through the cell or along a core. A carrier that only a hybrid's own relaxation would trap is missed.", "search": "At the core the learned potential PET-MAD made 68 relaxations, from unlike sites and from random leaps. At each charge of the main search another learned potential relaxed 48 starts. DFT relaxed 20 structures: the lowest of those and some sites picked for their strain or bonding, and at other charges its own lowest and some with a bond opened. The perfect crystal was searched likewise, with 5 in DFT.", "known_errors": "This kind of calculation missed its small check against measurements. In Si, r²SCAN binds neutral O 44% and neutral B 90% more strongly than measured, and neutral Au 53% more weakly, though measurements average over sites. A weaker check of sites, mostly against images of nitride alloys, passed with 9 of 10: in eight cases in GaN, AlN and diamond (four from one experiment) r²SCAN puts the solute on the observed side of the core, as its size alone would, and in GaN it picks the dislocation that gathers more Al, but not the one that gathers more Mg. Binding energies in other hosts, and the charge levels, are unchecked. In 15 repeats, a cell with 1.8 times the atoms changed r²SCAN's binding by 0.025 eV (3%) on average, and by up to 0.08 eV (20%) for a charged dopant in GaAs. In 5, a longer line changed it by 0.016 eV (1%) on average. In 29 random cases, two searches from different seeds, one twice as wide and neither with exchanges of atoms, gave main values within 0.05 eV in 25. For a vacancy and an interstitial in SiC they differed by 0.6 and 0.7 eV (19 and 66%). In 6 cases the energy at some charge differed by over 0.1 eV, so the other charges and the levels are less sure. On 67 bindings in 14 semiconductors, r²SCAN in VASP differed by 0.024 eV (2%) on average, and at most by 0.18 eV (43%), for Cu in InP. That leaves out five in which VASP ended in another spin state, and those in which it gave no value. In 58 tests of r²SCAN, PBEsol and RPBE on small cells, these settings gave forces within 0.5% of those at 600 eV with the default cores.", "doubts": ["A charged defect's binding here includes the electrostatic potential of a charged line, which depends on the distance to the other core, and in a real crystal on its screening."], "charge": {"at_the_core": 1, "in_the_perfect_crystal": 1}, "binding_energy_eV": {"r²SCAN": 0.41, "HSE06": 0.4, "dielectric-dependent r²SCAN hybrid": 0.42}, "agreement": "All find attraction. They span 0.02 eV, or 5% of their mean size.", "by_charge": {"+3": {"r²SCAN at the core": "4 Al at 2.70–2.76 Å, 0.0 μB, but not stable while the clean core is neutral, so the core itself may hold these carriers", "r²SCAN in the perfect crystal": "not calculated"}, "+2": {"r²SCAN at the core": "4 Al at 2.69–2.75 Å, 1.0 μB, but not stable while the clean core is neutral, so the core itself may hold these carriers", "r²SCAN in the perfect crystal": "not calculated"}, "+1": {"r²SCAN at the core": "4 Al at 2.69–2.74 Å, 0.0 μB", "r²SCAN in the perfect crystal": "4 Al at 2.69 Å, 0.0 μB", "binding_eV": {"r²SCAN": 0.41, "HSE06": 0.4}}, "0": {"r²SCAN at the core": "changes the other dislocation's bonds, probably by passing carriers to it", "r²SCAN in the perfect crystal": "leaves electrons in a band"}, "−1": {"r²SCAN at the core": "changes the other dislocation's bonds, probably by passing carriers to it", "r²SCAN in the perfect crystal": "3 Al at 2.64 Å, 0.0 μB, and metastable, as freeing carriers to a band gains 0.52 eV"}}, "charge_levels": {"about": "Transitions between the charges that count, in eV above the perfect crystal's valence edge, so with no shallow, hydrogen-like ones. HSE06 has only the charges that r²SCAN makes stable in or near its gap, at the core or in the crystal. The core's are given only within the window in which the clean core stays neutral, as judged by the clean array's bands and by opening a bond to trap two carriers.", "r²SCAN": {"crystal's_gap": 1.81, "in_the_perfect_crystal": "none found", "window": [0.69, 1.4], "at_the_core": "none found", "binding_eV_with_the_Fermi_level_at_the_window's_ends": [0.41, 0.41]}, "HSE06": {"crystal's_gap": 2.09, "in_the_perfect_crystal": "none found", "window": [0.86, 1.83], "at_the_core": "none found", "binding_eV_with_the_Fermi_level_at_the_window's_ends": [0.4, 0.4]}}, "by_place": {"about": "r²SCAN's binding at each unlike place that it relaxed, with the charge +1 there and in the perfect crystal.", "columns": ["x from the core's middle (Å)", "y", "the clean site's volume (% over the crystal's)", "nearest atoms", "binding (eV)"], "rows": [[2.0, -0.4, 8.7, "4 Al at 2.69–2.74 Å", 0.41], [-1.8, -0.4, 7.8, "4 Al at 2.68–2.74 Å", 0.39], [-0.4, -3.7, 5.1, "4 Al at 2.66–2.82 Å", 0.3], [-0.4, -3.6, 4.3, "4 Al at 2.66–2.82 Å", 0.29], [2.3, -0.5, 0.3, "4 Al at 2.66–2.71 Å", 0.26], [-1.0, 6.2, -2.2, "4 Al at 2.65–2.68 Å", 0.08], [8.8, -10.4, 0.0, "4 Al at 2.69 Å", -0.01, "between the dislocations"]]}, "structures_in_r²SCAN": {"about": "Of the main states. Atoms are given in Å from the guest, with z along the line, and at the core y normal to {111}. The crystal's nearest neighbours are 2.46 Å apart. A Löwdin charge depends on its basis, and suits only a comparison of the two places.", "clean_core": {"period_ang": 8.03, "in_8.03_ang_of_line": {"rings_of_3_4_5_or_7_atoms": {"5": 3}, "atoms_without_their_four_usual_neighbours": {"Al bonded to 1 Al and 3 As": 2}}, "shortest_and_longest_bonds_ang": {"Al–As": [2.41, 2.56], "Al–Al": [2.59, 2.59]}, "least_and_greatest_bond_angle_deg": [87, 128]}, "at_the_core": {"ang_from_the_core's_middle": 2.1, "side": "level with its middle", "clean_site's_Voronoi_volume_percent_over_the_crystal's": 8.7, "clean_site's_neighbours": {"Al": 4}, "electron's_potential_energy_at_the_clean_site_over_the_far_atoms'_eV": 0.22, "nearest_atoms": "4 Al at 2.69–2.74 Å", "ang_off_its_site": 0.05, "host_atoms_that_moved_over_0.3_bonds": 0, "Lowdin_charge_e": 0.09, "moment_added_to_the_cell_muB": 0.0, "charge_correction_eV": 0.07, "atoms": ["Te 0.00 0.00 0.00", "Al 1.42 0.87 -2.11", "Al -0.15 -2.68 -0.41", "Al 1.42 0.83 2.18", "Al -2.15 1.15 1.25", "As 1.06 -3.35 1.63", "As -1.95 3.43 0.45", "As 0.24 -0.08 -4.01", "As 1.50 3.29 -1.76", "As 0.21 -0.07 4.09", "As 3.66 -0.06 1.92", "Al 0.37 4.13 0.29", "As 3.65 -0.06 -2.06", "As -2.53 -3.26 -0.82", "As -4.15 -0.08 0.73", "As 1.50 3.28 2.28", "As 1.07 -3.36 -2.41", "Al -1.93 1.06 3.80", "Al -0.11 -2.49 3.64"]}, "in_the_perfect_crystal": {"nearest_atoms": "4 Al at 2.69 Å", "ang_off_its_site": 0.0, "host_atoms_that_moved_over_0.3_bonds": 0, "Lowdin_charge_e": 0.13, "moment_added_to_the_cell_muB": 0.0, "charge_correction_eV": 0.07, "atoms": ["Te 0.00 0.00 0.00", "Al -1.27 0.90 2.19", "Al -1.27 0.90 -2.19", "Al 2.54 0.90 0.00", "Al 0.00 -2.69 0.00", "As 0.01 -0.01 4.05", "As 0.01 -0.01 -4.05", "As 1.18 -3.31 2.04", "As -1.17 3.32 2.02", "As 1.18 -3.31 -2.04", "As 2.33 3.32 0.00", "As -2.35 -3.30 0.00", "As 3.51 -0.01 -2.04", "As 3.51 -0.01 2.04", "As -1.17 3.32 -2.02", "As -3.52 -0.01 -2.02", "As -3.52 -0.01 2.02"]}}, "run_times": ["r²SCAN relaxation of the host alone in the dipole's cell, with a search for lower electronic states, in our DFT code (576 atoms): 28 s on one H100.", "a search of a defect's sites and shapes, with the learned potential PET-MAD, 2 runs (576 atoms): 216 to 259 s each on 16 vCPUs (AMD EPYC).", "r²SCAN relaxation of the defect in the dipole's cell, with a search for lower electronic states, in our DFT code, 20 runs (576 atoms): 30 to 155 s each on one H100.", "relaxations with a learned potential, and not DFT, 8 runs (576 atoms): 3 to 9 s each on one shared H100.", "r²SCAN relaxation of the host after the guest has left, in the dipole's cell, with a search for lower electronic states, in our DFT code (576 atoms): 48 s on one H100.", "HSE06 single point of the defect in the dipole's cell, with a search for lower electronic states, in our DFT code, 3 runs (576 atoms): 53 to 57 s each on one H100.", "HSE06 single point of the host alone in the dipole's cell, with a search for lower electronic states, in our DFT code (576 atoms): 48 s on one H100.", "r²SCAN relaxation of carriers that the clean core traps, in the dipole's cell, with a search for lower electronic states, in our DFT code, 2 runs (576 atoms): 27 to 141 s each on one H100.", "HSE06 single point of carriers that the clean core traps, in the dipole's cell, with a search for lower electronic states, in our DFT code (576 atoms): 49 s on one H100.", "dielectric-dependent r²SCAN hybrid single point of the defect in the dipole's cell, with a search for lower electronic states, in our DFT code (576 atoms): 74 s on one H100.", "dielectric-dependent r²SCAN hybrid single point of the host alone in the dipole's cell, with a search for lower electronic states, in our DFT code (576 atoms): 67 s on one H100.", "r²SCAN relaxation of the host alone in the perfect supercell, with a search for lower electronic states, in our DFT code (576 atoms): 24 s on one H100.", "r²SCAN relaxation of the defect in the perfect supercell, with a search for lower electronic states, in our DFT code, 5 runs (576 atoms): 30 to 81 s each on one H100.", "HSE06 single point of the defect in the perfect supercell, with a search for lower electronic states, in our DFT code, 2 runs (576 atoms): 54 to 57 s each on one H100.", "HSE06 single point of the host alone in the perfect supercell, with a search for lower electronic states, in our DFT code (576 atoms): 50 s on one H100.", "dielectric-dependent r²SCAN hybrid single point of the defect in the perfect supercell, with a search for lower electronic states, in our DFT code (576 atoms): 72 s on one H100.", "dielectric-dependent r²SCAN hybrid single point of the host alone in the perfect supercell, with a search for lower electronic states, in our DFT code (576 atoms): 72 s on one H100."]}